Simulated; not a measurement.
{"formula": "TlPbCeCl6", "space_group": "P-31c", "property": "band gap", "method": {"name": "HSE06, without phonons or spin–orbit coupling", "program": "dft", "known_error": "We have no test on such magnets, and in our tests on 44 magnetic insulators of 3d metals HSE06 missed the measured gap by 0.7 eV on average."}, "notes": ["Spin–orbit coupling, which is left out, may narrow this gap.", "In our tests on 186 insulators with lead, it took 0.3 eV off the gap in the median, and up to 1.4.", "The remaining notes are on the crystal's structure and ground state.", "r²SCAN+U can choose the wrong magnetic order, or give one to a crystal that really has none."], "caution": "The crystal's structure or ground state is in some doubt; see the notes after the results.", "values": {"band_gap_eV": 4.83, "gap_type": "direct", "valence_top_at": "M", "conduction_bottom_at": "M", "least_direct_gap_eV": 4.83, "band_gap_with_spin_orbit_eV": null, "sizes_of_the_largest_moments_within_atomic_spheres_μB": {"Ce": 0.98}}, "structure": {"cell": {"a": 7.462, "c": 13.143}, "sites": [["Tl", "2b", 0, 0, 0], ["Pb", "2c", "1/3", "2/3", 0.25], ["Ce", "2d", "2/3", "1/3", 0.25], ["Cl", "12i", 0.0125, 0.3707, 0.6324]], "relaxed_in": "r²SCAN+U (U = 1 eV on Ce)", "starting_structure": "a calculated one from the Alexandria database"}, "ground_state": {"method": "r²SCAN+U", "program": "dft", "energy_above_hull_meV_per_atom": 51, "band_gap_eV": 2.17, "band_gap_with_spin_orbit_eV": 2.08, "magnetic_order": "ferromagnetic", "kind_of_order_is_decided_in_this_method": false}, "notes_on_the_results": {"notes": ["Both edges belong to the majority spin.", "The valence bands are as high at Γ, to within 0.01 eV.", "HSE06 with spin–orbit coupling isn't set up here for magnets. The change that the coupling makes in r²SCAN+U would leave a gap of 4.74 eV, but what it does to this partly filled shell there needn't hold in HSE06.", "The remaining notes are on the crystal's structure and ground state.", "The magnetic order is undecided, since the lowest states are too close to rank with confidence. The spins lie 7.5 Å or more apart and hardly couple, so they would be paramagnetic at all but the lowest temperatures."]}, "run_times": {"this_property": ["HSE06 single point with band energies (18 atoms, 18 k-points, bands at 2 k-points, spin-polarised): 5.6 min on 16 vCPUs (Intel Xeon)."]}}